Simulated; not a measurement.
{"step": "CHC* → CH* + C*", "face": "IrAl(110)", "about": "Part of a network of reactions for the thermal atomic layer deposition of IrAl on itself. The slab was cut from the crystal at rev-vdW-DF2's lattice (a = 3.006 Å), and is 6.5 Å thick, with its lowest 50% of atoms held and Al and Ir outermost. In rev-vdW-DF2 it had the lowest surface energy, by only 1 to 3%, of 8 endings of 5 low-index faces that aren't polar, each in its smallest cell, at chemical potentials midway between those of the film's equilibria with its two neighbouring solids. In rev-vdW-DF2's tests of this slab with Cl, CO and an adatom, a finer k-mesh than the energies' moved an energy of adsorption by up to 0.04 eV (2.2%), a wider cell (where the site was the same) by 0.02 eV (1.0%), and more held layers by 0.08 eV (4.1%), where the percentages are of those energies' mean size.", "method": "Plane-wave PAW DFT in our DFT code. rev-vdW-DF2 made the structures and vibrations, from starts that learned potentials proposed, and r²SCAN+rVV10, optB88-vdW and RPBE are single points on those structures. optB88-vdW is close kin to rev-vdW-DF2, so their agreement shows little, and RPBE has no dispersion, so it binds large fragments too weakly. A star marks what is adsorbed. Each fragment is alone in its cell on a clean face, where a film that grows is crowded and rough. Energies are electronic, with no zero-point energy unless they say so. The slab is Al32Ir32, with its lowest 32 atoms held, in a cell of 1.02 nm² by 22.5 Å, with a dipole correction. Its k-mesh is 2×2 shifted for structures and 3×3 for energies, which are extrapolated from a Gaussian smearing of 0.2 eV. Each energy had a search for lower electronic states. rev-vdW-DF2's also tested for a magnet, and the other methods have spin only where it found one. Wavenumbers are with the slab held still, so by the reduced mass the stretch of a bond to one of its atoms is too low, by up to about half where that atom is much the lighter. Reactants and products are each at their lowest found, and apart, from runs that aren't among those timed here. Atoms count as bonded within 1.22 times the sum of their covalent radii plus 0.1 Å, and hollows of different stacking aren't told apart.", "search": "The learned potential PET-MAD began 18 scans and 40 guesses with the bonds half made, and refined the lowest, which it also tried at 24 other places. Another learned potential climbed from 32 copies of the lowest tops. DFT tried 2 of the lowest paths, and a lower one may exist. Moves between sites and conformers are taken to be faster than the step. One calculator jumped between all these structures, which is the likely cause of any warning on its trajectory's energy.", "known_errors": ["Against 15 barriers of small molecules on Ru, Rh, Ir and NiAl, derived from measurements (three are those of functionals that match molecular beams, one of them RPBE), the mean absolute error was 0.41 eV (46% of the mean size) in rev-vdW-DF2, 0.50 (55%) in r²SCAN+rVV10, 0.35 (39%) in optB88-vdW and 0.16 (18%) in RPBE. On average rev-vdW-DF2 put the 7 from the gas 0.56 eV (77%) too low, the 5 splittings on the surface 0.29 eV (31%) too low and the 3 recombinations 0.28 eV (22%) too high. In rev-vdW-DF2, 29 differences between them of over 0.2 eV (0.87 on average) were 58% off, and 86% had the right sign. So rev-vdW-DF2 missed our pass mark (0.2 eV and 25%, with differences under 50% off and 85% right in sign). RPBE met it. Trends between faces are barely tested. No measured case had a halogen, a precursor or a large ligand, or was on Mo or a silicide.", "A random 162 steps were searched again on PET-MAD alone, about three times as hard and from another seed. In rev-vdW-DF2 its top was over 0.1 eV lower (about 14% of a typical barrier) in 24, and that much higher in 11. Only 10 of the lower ones were converged saddles that lead to the products, and those were at most 0.5 eV lower.", "As a test of the program alone, VASP made r²SCAN+rVV10 single points on the same structures for 1099 steps of smaller fragments without spin. Its barriers differed from our DFT code's by a mean 0.004 eV (0.6% of their mean size), and by at most 0.03."], "outcome": "The top is a saddle that was converged on DFT's forces, with a negative curvature along its mode. DFT relaxations from its two sides gave the structures before and after it. Those could stop at 0.05 eV/Å, so either may be a shelf and no true minimum.", "top_above_the_reactants_eV": {"rev-vdW-DF2": 2.07, "r²SCAN+rVV10": 2.21, "optB88-vdW": 2.09, "RPBE": 2.31, "range": "0.24 eV, 11% of their mean size (0.14 eV without RPBE)"}, "reaction_energy_eV": {"rev-vdW-DF2": 1.0, "r²SCAN+rVV10": 1.05, "optB88-vdW": 1.03, "RPBE": 1.08, "range": "0.08 eV, 8% of their mean size (0.05 eV without RPBE)", "signs": "agree"}, "rates": {"about": "By transition-state theory, at kT/h over the highest in free energy of the top and the two sides, with no tunnelling, diffusion or count of equivalent paths. Where two fragments meet, a constant is per site, and is to be multiplied by both coverages. The adsorbate's atoms vibrate harmonically on a rigid slab, with imaginary modes and those under 50 cm⁻¹ raised to that, which understates the entropy of what is loosely bound.", "°C": [200, 300, 400], "forward": {"rev-vdW-DF2_zero_point_change_to_the_top_eV": -0.07, "rev-vdW-DF2_prefactor_over_the_top_at_300_°C_per_s": "7.2e+12", "log10_rate_constant_per_s": {"rev-vdW-DF2": [-8.5, -4.7, -2.1], "r²SCAN+rVV10": [-10.0, -6.0, -3.1], "optB88-vdW": [-8.7, -4.9, -2.2], "RPBE": [-11.1, -6.9, -3.9], "range": [2.6, 2.2, 1.8], "range_without_RPBE": [1.5, 1.3, 1.0]}}, "backward": {"rev-vdW-DF2_zero_point_change_to_the_top_eV": -0.02, "rev-vdW-DF2_prefactor_over_the_top_at_300_°C_per_s": "3.2e+12", "log10_rate_constant_per_s": {"rev-vdW-DF2": [1.4, 3.3, 4.7], "r²SCAN+rVV10": [0.3, 2.4, 3.9], "optB88-vdW": [1.4, 3.4, 4.7], "RPBE": [-0.4, 1.9, 3.5], "range": [1.8, 1.5, 1.2], "range_without_RPBE": [1.1, 1.0, 0.8]}}}, "in_rev-vdW-DF2": {"apart": {"CHC*": "C to 2 Al and 1 Ir (×2)", "CH*": "C to 2 Ir", "C*": "C to 2 Al and 2 Ir"}, "along_the_path": {"before": {"eV_against_the_top_on_the_structures_mesh": -2.06, "parting_C1–C2_Å": 1.35, "bonded": "C to 2 Al and 1 Ir (×2)"}, "top": {"eV_against_the_top_on_the_structures_mesh": 0.0, "parting_C1–C2_Å": 2.19, "bonded": "C to 2 Al and 3 Ir; C to 1 Al and 2 Ir"}, "after": {"eV_against_the_top_on_the_structures_mesh": -0.65, "parting_C1–C2_Å": 3.26, "bonded": "C to 2 Al and 2 Ir; C to 1 Al and 2 Ir"}}, "at_the_top": {"bonds_to_the_slab_Å": {"C1–Al(s)": [1.95, 1.96], "C1–Ir(s)": [2.15, 2.18, 2.37], "C2–Ir(s)": [2.01, 2.06], "C2–Al(s)": [2.09]}, "own_bonds_Å": {"C2–H3": 1.1}, "bader_charge_e": -2.0, "bader_charges_e": {"C1": -1.45, "C2": -0.64, "H3": 0.09}, "work_function_eV": {"clean": 5.22, "with_it": 4.84}, "d_band_centre_of_the_bonded_atoms_when_clean_eV": -1.82, "largest_move_of_a_slab_atom_Å": 0.54, "wavenumbers_cm-1": "174i 223 442 462 580 664 738 832 3022", "structure_Å": "C1 0.00 0.00 0.12; C2 1.95 0.32 1.06; H3 1.77 0.24 2.14; Ir(s) -0.04 0.02 -2.25; Al(s) 0.82 1.78 0.09; Al(s) -1.16 -1.56 0.19; Ir(s) 1.70 -1.27 -0.23; Ir(s) -1.79 1.17 -0.25; Ir(s) 3.34 1.12 -0.15"}}, "run_times": ["a search for a fragment's poses with the learned potential PET-MAD (67 atoms): 73 s on 16 vCPUs (AMD EPYC).", "a search for a step's saddles with the learned potential PET-MAD (67 atoms): 375 s on 16 vCPUs (Intel Xeon).", "rev-vdW-DF2 search for a saddle and its ends in our DFT code, with the learned potential PET-MAD choosing the steps (67 atoms): 316 s on 16 vCPUs (AMD EPYC).", "rev-vdW-DF2 relaxation of a slab in our DFT code (64 atoms): 18 s on 16 vCPUs (AMD EPYC).", "rev-vdW-DF2 single point on a slab in our DFT code, with a search for lower electronic states, 3 runs (64 to 67 atoms): 18 to 433 s each on 16 vCPUs (AMD EPYC, Intel Xeon).", "r²SCAN+rVV10 single point on a slab in our DFT code, with a search for lower electronic states, 2 runs (64 to 67 atoms): 67 to 209 s each on 16 vCPUs (AMD EPYC, Intel Xeon).", "optB88-vdW single point on a slab in our DFT code, with a search for lower electronic states, 2 runs (64 to 67 atoms): 24 to 31 s each on 16 vCPUs (AMD EPYC).", "RPBE single point on a slab in our DFT code, with a search for lower electronic states, 2 runs (64 to 67 atoms): 18 to 31 s each on 16 vCPUs (AMD EPYC, Intel Xeon).", "searches for saddles and their ends with a learned potential, and not DFT (67 atoms): 6 s on one shared H100.", "rev-vdW-DF2 force constants of an adsorbate by finite differences in our DFT code (67 atoms): 554 s on 16 vCPUs (Intel Xeon)."]}